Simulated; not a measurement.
{"formula": "Pt2Si", "space_group": "P-62m", "property": "relaxed structure and formation energy", "method": {"name": "r²SCAN", "program": "our DFT code", "known_error": "On alloys and other crystals with few anions or none in our tests, it missed measured formation enthalpies by 0.05 eV per atom and volumes by 1.5% on average."}, "notes": ["A learned potential took the relaxation's first steps, and DFT finished it. No distortion of lower symmetry was looked for, except any that an order of spins or orbitals brings, so the crystal may be unstable against one.", "The values with spin–orbit coupling rest on a further run, with no atom moved. All the others leave it out. In our tests on six compounds, our DFT code and VASP differed by 0.01 eV per atom on average in the coupling's effect on the formation energy.", "The hull is built from a list of measured and predicted phases of these elements, in the same method. Most of those were relaxed by a learned potential and then loosely by DFT, which in a few left the potential's cell as it was.", "In our tests the cohesive energies of 22 transition metals missed by 0.4 eV per atom on average, and a compound carries its elements' errors in proportion.", "The states at the Fermi level are averaged over about 0.1 eV.", "A label such as Pt1 counts that element's sites, in the structure's order.", "The formation energy is relative to fcc Pt and diamond Si.", "A real form can lie above another if it is made at high pressure or temperature. DFT can also misrank two forms, as r²SCAN puts rutile above anatase, and hcp Co above bcc."], "values": {"formation_energy_eV_per_atom": -0.647, "energy_above_hull_meV_per_atom": 122, "cohesive_energy_eV_per_atom": 5.99, "band_gap_eV": 0.0, "states_at_fermi_level_per_eV_per_atom": 0.18, "unenhanced_sommerfeld_coefficient_mJ_per_K2_per_mol_of_atoms": 0.43, "density_g_per_cm3": 15.9, "volume_Å3_per_atom": 14.56, "magnetic_order": "none", "formation_energy_with_spin_orbit_eV_per_atom": -0.602, "band_gap_with_spin_orbit_eV": 0.0, "states_at_fermi_level_with_spin_orbit_per_eV_per_atom": 0.19, "dimensions_of_bonding": 3, "is_polar": false, "nearest_neighbours_Å": {"Pt–Si": 2.36}, "neighbours": {"Pt1": "5 Si (1 at 2.47 and 4 at 2.71 Å) and 6 Pt (4 at 2.85 and 2 at 2.86 Å)", "Pt2": "4 Si (2 at 2.36 and 2 at 2.54 Å) and 6 Pt (4 at 2.85 and 2 at 2.86 Å)", "Si1": "9 Pt (3 at 2.47 and 6 at 2.54 Å) [tricapped trigonal prism]", "Si2": "9 Pt (3 at 2.36 and 6 at 2.71 Å)"}, "shortest_distances_of_other_pairs_Å": {"Si–Si": 3.61}, "lowest_mixture_of_other_formulas": [{"formula": "Pt12Si5", "space_group": "P4/n", "share_of_atoms": 0.756, "formation_energy_eV_per_atom": -0.612, "structure_is_from": "the Materials Project"}, {"formula": "Pt6Si5", "space_group": "P2_1/m", "share_of_atoms": 0.244, "formation_energy_eV_per_atom": -0.713, "structure_is_from": "the Materials Project"}], "energy_above_that_mixture_meV_per_atom": -11}, "measured": ["Measured: density 16.271 g/cm³ (β, Fe2P type, X-ray density).", "Measured on SiPt2 (I4/mmm): formation enthalpy -190 kJ/mol, or -0.64 eV/atom (298.15 K, calorimetry).", "Measured on Pt2Si (I4/mmm): formation enthalpy -213.4 kJ/mol.", "Measured on Pt2Si (I4/mmm): formation enthalpy -213 kJ/mol (298 K).", "Measured on SiPt2 (I4/mmm): volume 15.49 Å³/atom (diffraction)."], "structure": {"cell": {"a": 6.474, "c": 3.612}, "sites": [["Pt", "3f", 0.3813, 0, 0], ["Pt", "3g", 0.7238, 0, 0.5], ["Si", "1a", 0, 0, 0], ["Si", "2d", "1/3", "2/3", 0.5]], "relaxed_in": "r²SCAN", "before_relaxation": {"source": "a calculated one from the Materials Project", "space_group": "P-62m", "cell": {"a": 6.547, "c": 3.614}, "sites": [["Pt", "3f", 0.3806, 0, 0], ["Pt", "3g", 0.7225, 0, 0.5], ["Si", "1a", 0, 0, 0], ["Si", "2d", "1/3", "2/3", 0.5]]}}, "notes_on_the_results": {"notes": ["The crystal lies 122 meV per atom above another structure of this formula, a measured one (COD 1539010) in space group I4/mmm. That structure has a formation energy of −0.769 eV per atom and 15.4 Å³ per atom, and is listed with 3 atoms in its primitive cell. On its own mesh of k-points, that structure's gap is zero in r²SCAN.", "The relaxed crystal is itself among the listed phases, one from the Materials Project, and the Materials Project or the COD lists a sample in its space group.", "No lower state came from starting with parallel spins.", "Its electrons could fill whole bands, but these overlap the next by at least 1.48 eV."]}, "run_times": {"relaxation_and_ground_state": ["Our DFT code, r²SCAN single point, 5 runs (9 atoms): from 6 s (360 k-points, light settings) to 42 s (360 k-points, spin-polarised, light settings) on 4 vCPUs (AMD EPYC), summing to 92 s.", "Our DFT code, r²SCAN relaxation (9 atoms, 396 k-points, 6 steps): 58 s on 4 vCPUs (AMD EPYC).", "Our DFT code, r²SCAN single point with band energies (9 atoms, 396 k-points, bands at 148 k-points): 25 s on 4 vCPUs (AMD EPYC).", "Our DFT code, r²SCAN single point with density of states (9 atoms, 200 k-points, 1,600-point k-mesh for the density of states): 16 s on 4 vCPUs (AMD EPYC).", "Our DFT code, r²SCAN+SOC single point with density of states (9 atoms, 200 k-points, 1,600-point k-mesh for the density of states): 49 s on 16 vCPUs (AMD EPYC).", "Together these used 26 vCPU-minutes."]}}